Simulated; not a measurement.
{"formula": "Ga3ZrCl7", "space_group": "Cm", "property": "relaxed structure and formation energy", "method": {"name": "r²SCAN+rVV10", "program": "dft"}, "notes": ["DFT took every step of the relaxation. No distortion of lower symmetry was looked for, except any that an order of spins or orbitals brings, so the crystal may be unstable against one.", "The hull is built from a list of measured and predicted phases of these elements, in the same method. Most of those were relaxed by a learned potential and then loosely by DFT, which in a few left the potential's cell as it was.", "In our tests the cohesive energies of 22 transition metals missed by 0.4 eV per atom on average, and a compound carries its elements' errors in proportion.", "A label such as Ga1 counts that element's sites, in the structure's order.", "Our list of phases has no other structure of this formula, so none was compared.", "The gap of a halide in r²SCAN+rVV10 is typically 25 to 35% too narrow, by our tests."], "caution": "Some of these results are doubtful; see the notes after them.", "structure": {"cell": {"a": 9.744, "b": 9.771, "c": 6.755, "beta": 113.14}, "sites": [["Ga", "2a", 0, 0, 0], ["Ga", "4b", 0.0464, 0.2392, 0.4584], ["Zr", "2a", 0.5544, 0, 0.953], ["Cl", "2a", 0.0563, 0, 0.6829], ["Cl", "2a", 0.4114, 0, 0.1775], ["Cl", "2a", 0.6989, 0, 0.7112], ["Cl", "4b", 0.2232, 0.3189, 0.1636], ["Cl", "4b", 0.3929, 0.1806, 0.7147]], "relaxed_in": "r²SCAN+rVV10", "before_relaxation": {"source": "a calculated one from the Alexandria database", "space_group": "Cm", "cell": {"a": 10.714, "b": 9.298, "c": 7.843, "beta": 118.82}, "sites": [["Ga", "2a", 0, 0, 0], ["Ga", "4b", 0.0311, 0.2774, 0.4466], ["Zr", "2a", 0.4972, 0, 0.9457], ["Cl", "2a", 0.0008, 0, 0.3357], ["Cl", "2a", 0.3448, 0, 0.1057], ["Cl", "2a", 0.6714, 0, 0.8207], ["Cl", "4b", 0.144, 0.307, 0.1874], ["Cl", "4b", 0.3582, 0.1922, 0.7138]]}}, "values": {"formation_energy_eV_per_atom": -1.411, "energy_above_hull_meV_per_atom": 86, "cohesive_energy_eV_per_atom": 3.62, "band_gap_eV": 2.53, "gap_is_direct": false, "least_direct_gap_eV": 2.55, "density_g_per_cm3": 3.08, "volume_Å3_per_atom": 26.88, "magnetic_order": "none", "dimensions_of_bonding": 3, "is_polar": true, "nearest_neighbours_Å": {"Ga–Cl": 2.41, "Zr–Cl": 2.43}, "neighbours": {"Ga1": "2 Cl at 2.41 and 2.81 Å (86° apart) [3 more Cl at 3.60 to 3.70 Å]", "Ga2": "7 Cl at 2.77 to 3.20 Å", "Zr": "6 Cl at 2.43 to 2.54 Å [ZrCl₆ octahedron]", "Cl1": "3 Ga (1 at 2.41 and 2 at 2.77 Å)", "Cl2 and Cl4": "1 Zr at 2.43 to 2.45 Å and 2 Ga at 3.05 to 3.20 Å", "Cl3": "1 Zr at 2.54 Å and 3 Ga (1 at 2.81 and 2 at 3.10 Å)", "Cl5": "1 Zr at 2.49 Å and 2 Ga at 2.81 and 3.18 Å"}, "shortest_distances_of_other_pairs_Å": {"Ga–Ga": 3.76}, "lowest_mixture_of_other_formulas": [{"formula": "ZrCl4", "space_group": "P2/c", "share_of_atoms": 0.455, "formation_energy_eV_per_atom": -2.161, "structure_is_from": "the Materials Project"}, {"formula": "GaCl2", "space_group": "C2/m", "share_of_atoms": 0.409, "formation_energy_eV_per_atom": -1.258, "structure_is_by_analogy": true}, {"formula": "Ga", "share_of_atoms": 0.136}], "energy_above_that_mixture_meV_per_atom": 86}, "notes_on_the_results": {"notes": ["The crystal's relaxation moved far from the starting structure.", "Through its 2 Cl, Ga1 shares corners with 4 Ga (Ga–Cl–Ga 121 to 122°) and 1 Zr. Through its 7 Cl, Ga2 shares edges with 3 Ga and 2 Zr, and corners with 3 Ga and 2 Zr. Through its 6 Cl, Zr shares edges with 4 Ga, and corners with 5 Ga.", "The crystal's strongest bonds, judged by their lengths, formed chains before its relaxation, and now form a three-dimensional network. A bond that joins them, Ga–Cl, has shortened from 3.37 to 2.81 Å.", "Started from a learned potential's guess instead, DFT relaxes the crystal into another form, which isn't clearly lower.", "The formation energy is relative to α-Ga, ω-Zr (lower in r²SCAN+rVV10 than its usual form) and Cl₂ molecules.", "The GaCl₂ in the mixture lies 30 meV per atom below a measured form, which is in space group Pnna (COD 2107309).", "No moments survive from a start with parallel spins.", "The band gap is indirect, from the zone-boundary point k = (0.5, 0.5, 0) to the zone-boundary point k = (0.5, 0.5, −0.5). The least direct gap lies at the zone-boundary point k = (0.5, 0.5, 0). Here k is in the reciprocal axes of the conventional cell."], "on_the_method": {"known_error": "On compounds with a large volume per atom in our tests, it missed measured formation enthalpies by 0.06 eV per atom and volumes by 1.7% on average. Its competing phases and elements may have used any of our builds. Put on one zero, their energies agreed within 0.13 meV per atom in nine of ten, but about one magnetic run in fifty ended in another state."}}, "run_times": {"relaxation_and_ground_state": ["The learned potential PET-MAD, first guess at the structure, which DFT may not use (11 atoms): 16 s on 4 vCPUs (Intel Xeon).", "r²SCAN+rVV10 single point, 2 runs (11 atoms, 32 k-points, spin-polarised): 30 to 33 s each on 4 vCPUs (Intel Xeon).", "r²SCAN+rVV10 relaxation, 5 runs (11 atoms): from 11 s (32 k-points, 9 steps) to 17 s (24 k-points, 10 steps) on 16 vCPUs (Intel Xeon), summing to 71 s.", "r²SCAN+rVV10 relaxation, 2 runs (11 atoms): 18 s (24 k-points, 2 steps) and 19 s (18 k-points, 5 steps) on 4 vCPUs (Intel Xeon).", "r²SCAN+rVV10 single point with band energies, 2 runs (11 atoms, 36 k-points): 11 s (bands at 56 k-points) and 12 s (bands at 90 k-points) on 16 vCPUs (Intel Xeon).", "r²SCAN+rVV10 single point with band energies (11 atoms, 36 k-points, bands at 30 k-points): 37 s on 4 vCPUs (Intel Xeon).", "Together these used 35 vCPU-minutes."]}}